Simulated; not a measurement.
{"formula": "Ca2CrAsO6", "space_group": "P2_1/m", "property": "magnetic ground state among collinear orders", "method": {"name": "r²SCAN+U (U = 1 eV on Cr)", "program": "dft", "known_error": "On oxides and halides with a U in our tests, it told rightly whether a magnet has a net moment or is an antiferromagnet in 158 of 184, missed measured ordered moments by 0.3 μB on average, and gave an order to 10 of 11 that really have none. Its competing phases and elements may have used one too. Put on one zero, their energies agreed within 0.13 meV per atom in nine of ten, but about one magnetic run in fifty ended in another state."}, "notes": ["The moments are spins alone, and a site's is that within a sphere whose radius is about 0.4 of its atom's shortest bond.", "In our tests on oxides, the gap in r²SCAN with a U missed measured ones by 0.5 eV on average, and was about as often too wide as too narrow."], "caution": "Some of these results are doubtful; see the notes after them.", "values": {"magnetic_order": "antiferromagnetic", "kind_of_order_is_decided_in_this_method": true, "net_moment_μB_per_formula_unit": 0.0, "site_moments_μB": {"Cr": [2.33, -2.33]}, "list_of_orders": [{"order": "the ground state's order (spins opposed in all of the Cr–Cr pairs at 3.79 Å, none at 5.27 Å and none at 5.31 Å)", "energy_meV_per_magnetic_atom": -36}, {"order": "spins opposed in all of the Cr–Cr pairs at 3.79 Å, half at 5.27 Å and half at 5.31 Å", "energy_meV_per_magnetic_atom": -34}, {"order": "spins opposed in all of the Cr–Cr pairs at 3.79 Å, all at 5.27 Å and none at 5.31 Å", "energy_meV_per_magnetic_atom": -34}, {"order": "spins opposed in all of the Cr–Cr pairs at 3.79 Å, none at 5.27 Å and all at 5.31 Å", "energy_meV_per_magnetic_atom": -34}, {"order": "parallel spins", "energy_meV_per_magnetic_atom": 0}]}, "structure": {"cell": {"a": 5.267, "b": 7.567, "c": 5.312, "beta": 90.02}, "sites": [["Ca", "2e", 0.0127, 0.25, 0.4541], ["Ca", "2e", 0.5003, 0.25, 0.9637], ["Cr", "2a", 0, 0, 0], ["As", "2d", 0.5, 0, 0.5], ["O", "2e", 0.5788, 0.25, 0.5156], ["O", "2e", 0.9373, 0.25, 0.0132], ["O", "4f", 0.2233, 0.0368, 0.6945], ["O", "4f", 0.3082, 0.0366, 0.2222]], "relaxed_in": "r²SCAN+U (U = 1 eV on Cr)", "starting_structure": "a guess, made by putting other elements into a known structure and scaling its cell"}, "ground_state": {"method": "r²SCAN+U", "program": "dft", "energy_above_hull_meV_per_atom": 108}, "notes_on_the_results": {"notes": ["By their coarse meshes of k-points, the list's energies can be several meV off.", "Spins are opposed in all of the Cr–Cr pairs at 3.78 Å and in none at 5.27 Å. The spins form alternating (010) layers, 3.8 Å apart. The pairs that O bridges at over 140° are Cr–O–Cr at 3.78 Å (160°), all opposed.", "This is the lowest state found from 15 collinear starts. The list's distances and energies, per Cr, are from rougher runs with fewer k-points, on the structure relaxed from parallel spins. With the two compared states relaxed and with the full k-points, this state lies 39 meV per Cr below parallel spins. The list leaves out further states, from −31 up."]}}